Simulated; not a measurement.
{"series": "The electrons' wind on dissolved Rh in conductors for wiring", "what_changes": "the conductor, and the jump where it has several", "about": "These values are gathered from the members' own records, and the series may have further members that aren't given here. A pair of members is compared in the methods that have both. The methods disagree on it if two put it in opposite orders, each by more than any stated margin, and it's otherwise too close to tell if one is within that margin. Signs are counted likewise. A percentage is null where the mean size is within the margin. Agreement between methods doesn't show that they're right.", "quantities": [{"quantity": "the wind's coefficient K, in µΩ·cm, for a current along the jump", "methods_and_checks": ["By our own script, with one relaxation time, on Hamiltonians from plane-wave PAW DFT, for a named jump into a vacancy in the bulk. K is the current's work over the whole jump, divided by the jump's length, the charge e and the current density. It's negative where the atom is pushed along the electrons' flow, towards the anode, and K over the metal's resistivity is the wind's part of this jump's effective charge Z*. The field's direct force isn't in it. An element's measured Z* combines all the jumps that carry it through the crystal, and a solute's also has the flow of vacancies around it. This method missed its lab check. Against 14 firmly measured effective charges times resistivities, nearly all in noble or simple metals, the main method had the wrong sign in 1 (sodium, whose cold cell distorted), and erred by a factor of 1.7 on average, with a wrong sign counted as tenfold. Against 14 less certain ones it had the wrong sign in 4, and the factor was 3.3. In transition metals its sign was wrong in 3 of 4. Most measurements include the direct force, and laboratories differ severalfold. We found none for Ru, Mo, Rh, Ir, W or a compound."], "members": [{"member": "Rh's jump of 2.53 Å along [0 0.5 0.5] in Cu", "r²SCAN": -347.0, "PBEsol": -353.0, "RPBE": -356.0, "LAK": -342.0}, {"member": "Rh's jump of 2.64 Å along [0.33 0.67 0.5] in Ru", "note": "With its copies this jump leads through the whole crystal. For a current along c, r²SCAN gives 64. For a current across c, r²SCAN gives 31. K's real sign may be the opposite, since this method often had the wrong sign against the few, uncertain measurements in transition metals.", "r²SCAN": 53.0, "PBEsol": 53.0, "RPBE": 57.0, "LAK": 56.0}, {"member": "Rh's jump of 2.70 Å along [1 1 0] in Ru", "note": "With its copies this jump leads only within layers. K's real sign may be the opposite, since this method often had the wrong sign against the few, uncertain measurements in transition metals.", "r²SCAN": 6.0, "PBEsol": 11.0, "RPBE": 13.0, "LAK": 2.0}, {"member": "Rh's jump of 2.72 Å along [0 0.5 0.5] in Ir", "note": "K's real sign may be the opposite, since this method often had the wrong sign against the few, uncertain measurements in transition metals.", "r²SCAN": -5.0, "PBEsol": -2.0, "RPBE": -1.0, "LAK": -5.0}, {"member": "Rh's jump of 2.73 Å along [0.5 0.5 0.5] in Mo", "note": "K's real sign may be the opposite, since this method often had the wrong sign against the few, uncertain measurements in transition metals.", "r²SCAN": -221.0, "PBEsol": -202.0, "RPBE": -213.0, "LAK": -247.0}, {"member": "Rh's jump of 2.86 Å along [0.5 0.5 0.5] in Ta", "note": "K's real sign may be the opposite, since this method often had the wrong sign against the few, uncertain measurements in transition metals.", "r²SCAN": 67.0, "PBEsol": 67.0, "RPBE": 66.0, "LAK": 45.0}, {"member": "Rh's jump of 2.74 Å along [0.5 0.5 0.5] in W", "note": "K's real sign may be the opposite, since this method often had the wrong sign against the few, uncertain measurements in transition metals.", "r²SCAN": -430.0, "PBEsol": -333.0, "RPBE": -391.0, "LAK": -596.0}, {"member": "Rh's jump of 2.83 Å along [0 0.5 0.5] in Al", "note": "The path bends 0.6 Å off the straight line.", "r²SCAN": -502.0, "PBEsol": -523.0, "RPBE": -522.0, "LAK": -499.0}, {"member": "Rh's jump of 2.86 Å along [0.5 0.5 0.5] in Nb", "note": "K's real sign may be the opposite, since this method often had the wrong sign against the few, uncertain measurements in transition metals.", "r²SCAN": 80.0, "PBEsol": 71.0, "RPBE": 78.0, "LAK": 94.0}, {"member": "Rh's jump of 2.58 Å along [0.5 0.5 0.5] in V"}, {"member": "Rh's jump of 2.77 Å along [0 0.5 0.5] in Pd"}, {"member": "Rh's jump of 2.79 Å along [0 0.5 0.5] in Pt"}, {"member": "Rh's jump of 2.90 Å along [0 0.5 0.5] in Ag", "r²SCAN": -343.0, "PBEsol": -349.0, "RPBE": -363.0, "LAK": -320.0}, {"member": "Rh's jump of 2.92 Å along [0 0.5 0.5] in Au", "note": "Even the cell's outer half moves by 0.06 Å (rms), so the strain fills the cell. ", "r²SCAN": -249.0, "PBEsol": -251.0, "RPBE": -265.0, "LAK": -259.0}]}]}